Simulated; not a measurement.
{"formula": "ScPtSb", "space_group": "F-43m", "property": "spin–orbit splittings at the band edges", "method": {"name": "r²SCAN with spin–orbit coupling", "program": "dft", "known_error": "In our tests on 11 semiconductors with no atom heavier than tellurium, r²SCAN's split-off energies were typically 5% under the measured ones (in Carrier and Wei, arXiv:cond-mat/0403409), while its gaps are usually too narrow, and its spin splittings have had only one test against measurement (Sakano et al., arXiv:1205.3005)."}, "notes": ["The bands, and so the gap, were made self-consistent with spin–orbit coupling, with no atom moved.", "Coordinates of k are in the reciprocal axes of the conventional cell.", "The remaining notes are on the crystal's structure and ground state.", "With spin–orbit coupling a gap in r²SCAN is usually too narrow, so it needn't be nearer the real one than the gap without."], "caution": "The crystal's structure or ground state is in some doubt; see the notes after the results.", "values": {"r²SCAN_gap_without_the_coupling_eV": 0.75, "r²SCAN_gap_with_the_coupling_eV": 0.59, "valence_top_at": "Γ", "conduction_bottom_at": "near k = (1, 0.02, 0.02)", "valence_split_off_energy_eV": 0.65, "valence_spin_splitting_meV": 0, "conduction_spin_splitting_meV": 15, "conduction_spin_splitting_coefficient_α_eV_Å": 0.26}, "structure": {"cell": {"a": 6.352}, "sites": [["Sc", "4a", 0, 0, 0], ["Pt", "4c", 0.25, 0.25, 0.25], ["Sb", "4b", 0.5, 0.5, 0.5]], "relaxed_in": "r²SCAN", "starting_structure": "a calculated one from the Materials Project"}, "ground_state": {"method": "r²SCAN", "program": "dft", "energy_above_hull_meV_per_atom": 0, "magnetic_order": "none"}, "notes_on_the_results": {"notes": ["Without the coupling, the valence edge at Γ is a threefold level. With it, the edge there is fourfold, counting spins, and a twofold level lies 654 meV lower, which is the split-off energy.", "Without the coupling, the conduction edge isn't a threefold level that lies clear of the other bands, so it gets no split-off energy.", "Spins at the valence edge: the band's two branches lie within 1 meV of each other. At Γ the level is fourfold, or nearly, so no one Rashba coefficient describes it.", "Spins at the conduction edge: the band's two branches lie 15 meV apart. The edge lies 0.029 Å⁻¹ from X, where time reversal makes them meet, and 3.7 meV lower than the band there. Near X they part by 2αk, with a linear coefficient α of 0.26 eV Å across [1 0 0] and next to nothing along it. The spins turn the opposite way to k as k goes round the point, in Dresselhaus's pattern. Their component along any one axis makes up at most 50% of their squared length, with each direction of k weighted by its splitting squared. The points that are equivalent to it, or nearly, have other axes, and over them all the share is 33%.", "The remaining notes are on the crystal's structure and ground state.", "Without spin–orbit coupling, a narrow gap in r²SCAN of a compound of Sb, Te, Hg or Tl can be too wide as well as too narrow."]}, "run_times": {"this_property": ["r²SCAN+SOC single point with band energies (3 atoms, 6×6×6 k-mesh, with a search for the band edges): 19 s on 4 vCPUs (AMD EPYC)."]}}